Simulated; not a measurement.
{"formula": "Cs5BiMo4O16", "space_group": "C2/c", "property": "point defect", "of": {"defect": "F on O's site", "site": ["O", "8f", 0.1996, 0.4388, 0.4862]}, "method": {"name": "HSE06 supercell at one k-point, with the atoms held where r²SCAN left them after a search in PBEsol, and corrected for its size", "program": "VASP 6.6.1, with our DFT code for the band gap and the permittivities, and pydefect 0.10.1 for the correction"}, "notes": ["Only the nearest neighbours are listed, so longer bonds may be left out.", "The remaining notes are on the crystal's structure and ground state.", "With spin–orbit coupling a gap in r²SCAN is usually too narrow, so it needn't be nearer the real one than the gap without."], "caution": "Some of these results are doubtful; see the notes after them.", "structure": {"cell": {"a": 8.393, "b": 25.449, "c": 10.475, "beta": 109.98}, "sites": [["Cs", "4e", 0, 0.0606, 0.25], ["Cs", "8f", 0.1106, 0.4405, 0.9434], ["Cs", "8f", 0.121, 0.1879, 0.948], ["Bi", "4e", 0, 0.3043, 0.25], ["Mo", "8f", 0.2094, 0.3122, 0.6386], ["Mo", "8f", 0.2247, 0.0725, 0.6468], ["O", "8f", 0.0027, 0.0753, 0.5799], ["O", "8f", 0.0268, 0.31, 0.4829], ["O", "8f", 0.1084, 0.1792, 0.4024], ["O", "8f", 0.1918, 0.363, 0.7453], ["O", "8f", 0.1893, 0.3658, 0.2648], ["O", "8f", 0.1996, 0.4388, 0.4862], ["O", "8f", 0.2119, 0.4809, 0.2419], ["O", "8f", 0.2284, 0.2511, 0.727]], "relaxed_in": "r²SCAN", "starting_structure": "a calculated one from the Materials Project"}, "values": {"host_band_gap_eV": 4.87, "stable_charges": [1, 0, -1], "transition_levels": [{"charges": "+1/0", "above_valence_band_eV": 3.46, "below_conduction_band_eV": 1.41}, {"charges": "0/-1", "above_valence_band_eV": 4.46, "below_conduction_band_eV": 0.41}]}, "ground_state": {"method": "r²SCAN", "program": "our DFT code", "energy_above_hull_meV_per_atom": 0, "magnetic_order": "none"}, "notes_on_the_results": {"notes": ["Charges from +1 to −1 were calculated, in a supercell of 104 atoms whose images lie 11.0 Å apart. There, at one mean-value k-point, away from Γ, VASP relaxed twelve defect structures with PBEsol, and then, with r²SCAN, the best at each charge that the defect held. A relaxation stops, often at its first step in the second functional, once it is predicted to gain under 4 meV more in the first or 8 meV in the second, and that gain is counted. One that runs out of steps may have up to 50 meV left. The size correction (after Kumagai and Oba) uses a static permittivity of 7.6 to 14.1 by axis. Of three sites it is on the one that is lowest at a charge of +1, by 0.00 and 0.16 eV in PBEsol. Its other charges were started only there, and on another site its levels may differ. Of the eight sites that O has, only three were calculated.", "VASP then ran HSE06 on three of the defect's structures and on the perfect cell, with the atoms held. Those are the states that were stable in r²SCAN or might become so, and the hybrid hasn't tested any other charge. The valence-band top is the perfect cell's highest level, moved by r²SCAN's step from its k-point to the true top, and the gap of 4.9 eV is HSE06's by our DFT code. These values leave out spin–orbit coupling, which narrows the ground state's gap by 0.45 eV.", "As the Fermi level rises through the gap, the defect's charge goes from +1 to 0, then −1. (+1/0) lies 3.46 eV above the valence-band top and 1.41 eV below the conduction-band bottom. (0/−1) lies 4.46 eV above the valence-band top and 0.41 eV below the conduction-band bottom.", "Counting from the valence-band top, the study from r²SCAN's energies, in the same gap, has (+1/0) at 3.56 eV; (0/−1) at 4.35 eV.", "At a charge of +1, it has 1 Mo at 1.92 Å, where O had 1 Mo at 1.74 Å, and one O atom has moved 1.0 Å towards the defect's site. At a charge of 0, with one unpaired electron and 83% of the atoms' spin on one Mo, it has 1 Mo at 1.95 Å, where O had 1 Mo at 1.74 Å, and lies 0.6 Å off the site. At a charge of −1, it has 1 Mo at 2.01 Å, 1 Bi at 2.70 Å and 1 Cs at 2.93 Å, where O had 1 Mo at 1.74 Å and 1 Cs at 2.94 Å, and lies 1.3 Å off the site.", "At a charge of −1, HSE06 leaves a force of 1.0 eV/Å, net of any in the perfect cell, on an atom, so that state might gain up to some tenths of an eV by relaxing.", "In the study in r²SCAN, the last electron at a charge of −1 is bound hardly more deeply, if at all, than one that traps itself in the perfect crystal, which gains 0.87 eV with its self-interaction avoided. So it may belong or pass to the host, and that charge may not be stable. In such a compound of Bi and Mo, HSE06's gap may be too wide as well as too narrow, and the levels' depths err with it.", "The remaining notes are on the crystal's structure and ground state.", "The ground state's band edges weren't searched for again with spin–orbit coupling, so its gap with that may be too wide.", "Without spin–orbit coupling, a wide gap in r²SCAN of an oxide of Bi is typically within about 10% of the measured edge of absorption."], "on_the_method": {"known_error": "Twenty donors' levels were 0.13 eV from measured ones on average, but the eight deeper than 0.1 eV were 0.3 off and the worst 1.2."}}, "run_times": {"this_property": ["Our DFT code, r²SCAN single point (52 atoms, 10 k-points): 12 s on 16 vCPUs (AMD EPYC).", "Our DFT code, HSE06 single point with band energies (52 atoms, 6 k-points, bands at 1 k-point): 6.3 min on 32 vCPUs (Intel Xeon).", "Our DFT code, r²SCAN single point with band energies (52 atoms, 20 k-points, bands at 4 k-points): 53 s on 16 vCPUs (Intel Xeon).", "Our DFT code, r²SCAN DFPT Γ-point phonons, permittivity and Born charges with their ground state (52 atoms, 10 k-points, further k-points of its own for the field's response): 4.5 min on 16 vCPUs (AMD EPYC).", "pydefect, finite-size charge corrections, 13 runs: 2 to 5 s each on 4 vCPUs, summing to 37 s.", "Its runs, timed or not, include those on the perfect crystal, and the semilocal search for the defect's structures."]}}